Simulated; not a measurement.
{"formula": "Ru2VSi", "space_group": "Fm-3m", "property": "a calculation that gave no result", "of": "relaxed structure and ground state", "method": {"name": "r²SCAN-L", "program": "VASP 6.6.1", "in_general": "The crystal is relaxed with density functional theory in VASP, a plane-wave PAW code, using r²SCAN-L, a meta-GGA functional that takes the density's Laplacian in place of the orbitals' kinetic energy, with spin. DFT starts from a learned potential's guess (PET-MAD or PET-OMat) where that lies near the starting structure, and from the starting structure too where the guess goes far. A few collinear magnetic orders are tried wherever a moment survives, and the relaxation keeps the starting symmetry unless such an order lowers it. All this is at 0 K, for perfectly ordered crystals, without zero-point energy, spin–orbit coupling, a Hubbard U or long-range dispersion forces. VASP gives the energies, forces and stresses, and our own optimiser moves the atoms and the cell, with the stress corrected for the finite cutoff. With moments it converges badly in VASP at these settings. In our tests on 16 small magnets a tenth of its runs failed, and only four crystals had a result after four or more hours on 16 CPUs. Four elements that it doesn't take here converged in it to energies that seem too low by over 0.1 eV per atom, and a compound could do the same."}, "notes": ["Its times may leave out other runs that it had begun."], "structure": {"relaxed_in": null, "starting_structure": "a calculated one from the Materials Project", "before_relaxation": {"space_group": "Fm-3m", "cell": {"a": 5.907}, "sites": [["Ru", "8c", 0.25, 0.25, 0.25], ["V", "4a", 0, 0, 0], ["Si", "4b", 0.5, 0.5, 0.5]]}}, "notes_on_the_results": {"notes": ["The electrons settled in another state when the bands were calculated."]}, "run_times": {"this_calculation": ["The learned potential PET-OMat, first guess at the structure, which DFT may not use (4 atoms): 7 s on 4 vCPUs (Intel Xeon).", "VASP, r²SCAN-L single point, 7 runs (light settings): from 43 s (4 atoms, 432 k-points) to 13 min (8 atoms, 256 k-points, spin-polarised) on 4 vCPUs (AMD EPYC), summing to 35 min.", "VASP, r²SCAN-L single point, 3 runs (spin-polarised): from 11 min (16 atoms, 128 k-points, light settings) to 38 min (8 atoms, 1,372 k-points) on 16 vCPUs, summing to 61 min.", "The learned potential PET-OMat, finite-difference Hessian to precondition DFT's relaxation, 4 runs: from 8 s to 11 s (both of those: 8 atoms) on 4 vCPUs, summing to 38 s.", "VASP, r²SCAN-L relaxation, with its SCF unconverged (4 atoms, 7×7×7 k-mesh, spin-polarised): 35 min on 4 vCPUs (AMD EPYC).", "VASP, check of an input that wasn't run, unfinished: 2 s on 4 vCPUs (AMD EPYC).", "VASP, check of an input that wasn't run, unfinished: 1 s on 16 vCPUs (AMD EPYC).", "VASP, r²SCAN-L relaxation (4 atoms, 7×7×7 k-mesh, spin-polarised, 3 steps): 19 min on 4 vCPUs (AMD EPYC).", "VASP, r²SCAN-L relaxation, 3 runs (spin-polarised): from 27 min (4 atoms, 13×13×13 k-mesh, 3 steps) to 39 min (8 atoms, 245 k-points, 4 steps) on 16 vCPUs (AMD EPYC), summing to 99 min.", "VASP, r²SCAN-L relaxation (8 atoms, 1,372 k-points, spin-polarised, 10 steps): 1.9 h on 32 vCPUs (AMD EPYC).", "VASP, r²SCAN-L single point with band energies, 2 runs (8 atoms, 1,372 k-points, bands at 123 k-points, spin-polarised): 23 to 25 min each on 16 vCPUs (AMD EPYC).", "VASP, r²SCAN-L single point with band energies, with its SCF unconverged, 2 runs (8 atoms, 1,372 k-points, spin-polarised): 96 min to 1.7 h each on 16 vCPUs (AMD EPYC).", "Together these used 173 vCPU-hours."]}}